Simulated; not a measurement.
{"formula": "GdFeO3", "space_group": "Pnma", "property": "relaxed structure and ground state", "method": {"name": "BEEF-vdW", "program": "VASP 6.6.1", "in_general": "The crystal is relaxed with density functional theory in VASP, a plane-wave PAW code, using BEEF-vdW, a nonlocal van der Waals functional that was trained on molecules, solids and surfaces, with spin. DFT starts from a learned potential's guess (PET-MAD or PET-OMat) where that lies near the starting structure, and from the starting structure too where the guess goes far. A few collinear magnetic orders are tried wherever a moment survives, and the relaxation keeps the starting symmetry unless such an order lowers it. All this is at 0 K, for perfectly ordered crystals, without zero-point energy, spin–orbit coupling or a Hubbard U. VASP gives the energies, forces and stresses, and our own optimiser moves the atoms and the cell, with the stress corrected for the finite cutoff."}, "structure": {"cell": {"a": 5.703, "b": 7.764, "c": 5.404}, "sites": [["Gd", "4c", 0.0659, 0.25, 0.483], ["Fe", "4a", 0, 0, 0], ["O", "4c", 0.4636, 0.25, 0.6059], ["O", "8d", 0.1966, 0.5548, 0.6967]], "relaxed_in": "BEEF-vdW", "starting_structure": "a measured one from the Crystallography Open Database", "before_relaxation": {"space_group": "Pnma", "cell": {"a": 5.609, "b": 7.669, "c": 5.349}, "sites": [["Gd", "4c", 0.0629, 0.25, 0.4846], ["Fe", "4a", 0, 0, 0], ["O", "4c", 0.4569, 0.25, 0.6116], ["O", "8d", 0.1979, 0.5521, 0.696]]}}, "values": {"volume_Å3_per_atom": 11.96, "density_g_per_cm3": 7.25, "formation_energy_eV_per_atom": -2.437, "band_gap_eV": 0.86, "least_direct_gap_eV": 0.86, "magnetic_order": "antiferromagnetic", "net_spin_moment_μB_per_formula_unit": 0.0, "largest_atomic_spin_moment_μB": 6.82}, "measured": ["Measured at an unlisted temperature: a = 5.609 Å, b = 7.669 Å and c = 5.349 Å (Blasco et al., Journal of Solid State Chemistry 179, 898, 2006; COD 1528359). The relaxed volume is 4.0% larger. In the measured cell, the relaxed fractional coordinates put every atom within 0.05 Å of its measured place."], "notes_on_the_results": {"notes": ["Relaxed GdFeO₃: space group Pnma, 20 atoms in the primitive cell, 11.96 Å³ per atom, 7.25 g/cm³", "Neighbours: Gd has 8 O at 2.30 to 2.74 Å [1 more O at 3.24 Å]. Fe has 6 O (4 at 2.03 and 2 at 2.07 Å) [FeO₆ octahedron]. O1 has 2 Fe at 2.03 Å (145° apart) and 2 Gd at 2.30 and 2.36 Å. O2 has 2 Fe at 2.03 and 2.07 Å (146° apart) and 3 Gd (1 at 2.34, 1 at 2.55 and 1 at 2.74 Å). The shortest Gd–Fe distance is 3.15 Å, Gd–Gd 3.80 Å and Fe–Fe 3.88 Å.", "Formation energy: −2.437 eV per atom, from hcp Gd (space group P6_3/mmc, antiferromagnetic in BEEF-vdW, unlike the real metal), ferromagnetic bcc Fe (space group Im-3m) and O₂ molecules.", "Magnetism: undecided, since the lowest states are too close to rank with confidence. One has a net moment of 3.5 μB per formula unit, and the results here are for another, which is antiferromagnetic, with no net moment. Fe spins are opposed in all of the Fe–Fe pairs at 3.88 Å and in all at 3.93 Å. Gd spins are opposed in all of the Gd–Gd pairs at 3.80 Å and in all at 3.96 Å. The spins form (011) layers 1.0 to 1.2 Å apart, two up and two down. The pairs of Fe spins that O bridges at over 140° are Fe–O–Fe at 3.88 Å (145°) and 3.93 Å (146°), all opposed. The moments within atomic spheres, whose radii are about 0.4 of each atom's shortest bond and so grow with it, are Gd ±6.82, Fe ±3.64 μB.", "This is the lowest state found from 38 collinear starts. On the structure relaxed from parallel spins, rougher runs with fewer k-points give the states these energies in meV per Gd or Fe atom, by the share of pairs that are opposed: this order (all of Fe–Fe at 3.81 Å, all at 3.94 Å, all of Gd–Gd at 3.82 Å and all at 3.92 Å), −97; all of Fe–Fe at 3.81 Å, all at 3.94 Å, all of Gd–Gd at 3.82 Å and none at 3.92 Å, −96; all of Fe–Fe at 3.81 Å, all at 3.94 Å, half of Gd–Gd at 3.82 Å and half at 3.92 Å, −96; Fe opposed to Gd, −6.5; parallel, 0. With each relaxed and with the full k-points, this state lies 133 meV per Gd or Fe atom below parallel spins. The list leaves out further states, from −96 up. In the list, the states at −6.5 and 0 are metals.", "Band gap (BEEF-vdW): 0.86 eV, direct, at the zone-boundary point k = (0, 0.5, 0.5). Here k is in the reciprocal axes of the conventional cell."]}, "run_times": {"this_calculation": ["VASP, BEEF-vdW single point, 45 runs (spin-polarised): from 4.0 min (20 atoms, 72 k-points, light settings) to 1.9 h (40 atoms, 32 k-points, light settings) on 32 vCPUs, summing to 15 h.", "The learned potential PET-OMat, finite-difference Hessian to precondition DFT's relaxation, 6 runs (20 atoms): 10 to 16 s each on 4 vCPUs, summing to 79 s.", "VASP, BEEF-vdW relaxation, 6 runs (20 atoms, spin-polarised): from 47 min (90 k-points, 9 steps) to 2.1 h (54 k-points, 5 steps) on 32 vCPUs, summing to 7.5 h.", "VASP, BEEF-vdW single point with band energies (20 atoms, 90 k-points, bands at 200 k-points, spin-polarised): 2.2 h on 32 vCPUs (AMD EPYC).", "Together these used 793 vCPU-hours."]}}